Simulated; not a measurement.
{"formula": "Sr4MgPd", "space_group": "C2/c", "property": "Bader charges", "method": {"name": "r²SCAN, with Bader's analysis of the density", "program": "our DFT code", "known_error": "In our tests on over 100 crystals, our DFT code's and VASP's mean charges of an element differed by 0.01 e in the median, and by about 0.3 e at most, in perchlorates, where our DFT code's match a calculation with all the electrons."}, "notes": ["Sites are numbered by element in the order of the structure's list, and are given only where an element's atoms differ by 0.05 e or more.", "A Bader charge is not an oxidation state: in a salt it's usually smaller, and in an alloy it also counts how the atoms share the space.", "Our own script averages the atoms' charges, and gives any maximum of the density on a bond between two like atoms of a non-metal or metalloid to those atoms.", "Electrons between the atoms, as in an electride, count as an atom's unless the density has a maximum there."], "structure": {"cell": {"a": 9.89, "b": 14.352, "c": 7.041, "beta": 108.15}, "sites": [["Sr", "8f", 0.105, 0.1637, 0.0465], ["Sr", "8f", 0.2159, 0.4178, 0.3847], ["Mg", "4e", 0, 0.6274, 0.25], ["Pd", "4e", 0, 0.001, 0.25]], "relaxed_in": "r²SCAN", "starting_structure": "a calculated one from the Alexandria database"}, "values": {"mean_charges_e": {"Sr": 1.02, "Mg": -2.09, "Pd": -1.98}, "charges_of_unlike_sites_e": {"Sr1": 0.96, "Sr2": 1.07}, "mean_basin_volumes_Å3": {"Sr": 30.0, "Mg": 74.0, "Pd": 43.5}}, "ground_state": {"method": "r²SCAN", "program": "our DFT code", "energy_above_hull_meV_per_atom": 73, "magnetic_order": "none"}, "run_times": {"this_property": ["Our DFT code, r²SCAN single point with Bader charges (12 atoms, 200 k-points): 22 s on 16 vCPUs (AMD EPYC)."]}}